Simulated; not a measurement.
{"formula": "LaCu2PuO2Te2", "space_group": "P4mm", "property": "altermagnetism and spin splitting", "method": {"name": "r²SCAN", "program": "dft", "known_error": "Its classing of a given order agreed with a second analysis for all 137 antiferromagnets in our tests, so it is as sure as the calculated order and structure."}, "notes": ["These values belong to the calculated collinear order, which may well not be the real one, and another order would have others.", "In the calculated order, spins are opposed in half of the Pu–Pu pairs at 4.13 Å and in all at 5.85 Å. The real crystal's pattern can be another.", "The values leave out spin–orbit coupling.", "The remaining notes are on the crystal's structure and ground state.", "A partly filled 5f shell has several states in r²SCAN, and a calculation can end in one that is up to 0.1 eV per atom above the lowest, with another gap and another ranking of the magnetic orders.", "The moments on plutonium are the spins alone, without the orbital moment, which opposes the spin and is usually as large or larger. The real moments on plutonium, and their order, may be quite different, or they may vanish. With five 5f electrons plutonium's real moment is about 1 μB at most, and with six it is zero, so a larger spin here doesn't mean a larger real moment.", "r²SCAN puts the filled 5f levels of plutonium too high and the empty ones too low, so the real gap may be much wider than r²SCAN's.", "r²SCAN can choose the wrong magnetic order, or give one to a crystal that really has none."], "caution": "The crystal's structure or ground state is in some doubt; see the notes after the results.", "values": {"is_altermagnet": false, "largest_spin_moment_within_a_sphere_μB": 4.36}, "structure": {"cell": {"a": 4.134, "c": 9.368}, "sites": [["La", "1a", 0, 0, 0], ["Cu", "2c", 0.5, 0, 0.3746], ["Pu", "1b", 0.5, 0.5, 0.7497], ["O", "2c", 0.5, 0, 0.8685], ["Te", "1a", 0, 0, 0.5495], ["Te", "1b", 0.5, 0.5, 0.197]], "relaxed_in": "r²SCAN", "starting_structure": "a calculated one from the Open Quantum Materials Database"}, "ground_state": {"method": "r²SCAN", "program": "dft", "energy_above_hull_meV_per_atom": 32, "magnetic_order": "antiferromagnetic"}, "notes_on_the_results": {"notes": ["It isn't an altermagnet, since a translation takes one spin's atoms to the other's, which makes the two spins' bands the same at every k-point. None of the orders that were searched is one.", "The remaining notes are on the crystal's structure and ground state.", "In its magnetic order, a distortion strains the crystal by up to 0.2%, which is averaged out in the structure that is given."]}}